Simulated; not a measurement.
{"formula": "Sr2CaAu4Al3", "space_group": "P-4m2", "property": "optical response and colour of a metal", "method": {"name": "r²SCAN", "program": "dft", "known_error": "In our tests on 21 metals, its reflectance near 633 nm missed the measured one by 4 percentage points in the median, but by 19 to 28 in copper, TiN and AuAl₂, and in an earlier test by 38 in VN."}, "notes": ["The spectrum is that of independent particles, without local fields or spin–orbit coupling. The free electrons' damping isn't calculated, but taken as 0.1 eV. The transitions between bands are smeared by 0.1 eV, and their lifetimes, which would smooth peaks and dips, are left out.", "A reflectance is a flat surface's at normal incidence, and the colour is that of its mirror reflection in daylight. They and ε are means over polarisations. The film is free-standing and has that mean ε, and the sunlight is AM1.5G. The sphere is far smaller than the wavelength, and a value for a range is a mean over photon energy.", "r²SCAN puts the filled d bands of Au too high, so any transitions from them begin too low, in a true metal by some tenths of an eV.", "The lowest plasmon is taken as the first energy at which ε₁ rises through zero with an ε₂ under 2, or under 5 if that zero is sharp. The strongest peak of energy loss can lie far higher. Over 8 eV ε₁ often grazes zero, so the plasmon can be many eV wide, and another zero could have counted. Its energy hasn't been tested against measurement."], "structure": {"cell": {"a": 4.617, "c": 10.898}, "sites": [["Sr", "2g", 0, 0.5, 0.2703], ["Ca", "1a", 0, 0, 0], ["Au", "1c", 0.5, 0.5, 0.5], ["Au", "1d", 0, 0, 0.5], ["Au", "2g", 0, 0.5, 0.8452], ["Al", "1b", 0.5, 0.5, 0], ["Al", "2g", 0, 0.5, 0.6119]], "relaxed_in": "r²SCAN", "starting_structure": "a calculated one from the Alexandria database"}, "values": {"unscreened_plasma_energy_of_free_electrons_eV": 4.1, "least_unscreened_plasma_energy_over_polarisations_eV": 2.91, "polarisation_of_plasmon_and_onset": "across c", "lowest_plasmon_eV": 9.13, "interband_onset_eV": null, "reflectance_percent": {"450 nm": 61, "550 nm": 66, "633 nm": 72, "650 nm": 72}, "permittivity_at_633_nm": {"ε1": -13, "ε2": 13}, "interband_ε2": {"0.5 eV": 80, "0.75 eV": 73, "1 eV": 35, "1.25 eV": 27, "1.5 eV": 25, "2 eV": 12, "3 eV": 6.3, "5 eV": 4.8}, "plasmonic_quality_−ε1/ε2_at_633_nm": 1.0, "colour_CIELAB": {"L*": 85, "a*": 1, "b*": 5, "C*": 5}, "sunlight_absorbed_by_an_opaque_piece_percent": 31, "daylight_through_a_10_nm_film_percent": 34, "width_of_hyperbolic_range_eV": 0.0, "absorption_of_a_small_sphere_in_water_um2_per_um3": {"400 to 700 nm": 26, "700 to 1350 nm": 4.7}, "mean_interband_ε2_from_800_to_2500_nm": 46}, "ground_state": {"method": "r²SCAN", "program": "dft", "energy_above_hull_meV_per_atom": 71, "magnetic_order": "none"}, "notes_on_the_results": {"notes": ["The free electrons' plasma energy is 4.10 eV (4.6 across c and 2.9 along c). The plasmon is given for light polarised across c, where the crystal conducts best. That polarisation's ε₁ first rises through zero at 4.25 eV, but with an ε₂ of 3.2 that is too damped to count as a plasmon. With such a loss a zero counts only if its width is under a fifth of its energy, and this one's width is 1.30 eV. The lowest zero that is sharp, or has little loss, is the plasmon at 9.13 eV. By axis, the lowest plasmons are: none under 8 eV (a zero at 4.25 eV is too damped) across c and 4.65 eV (a zero at 0.34 eV is too damped) along c.", "Up to 8 eV, the mean ε₂ of the transitions between bands has a local peak of 5.4 at 5.7 eV. For light polarised across c, the ε₂ of the transitions between bands is already over 1 at 0.3 eV, the lowest energy that is looked at, so no onset is given. A clear window, in which it stays under 1 just above the plasmon, is looked for only where the plasmon lies under 5 eV.", "At 633 nm, by axis, ε is −12 + 15i across c and −16 + 10i along c. Depending on the polarisation, it reflects 68% across c and 79% along c, a contrast of 11 points.", "Between 0.5 and 5 eV, a small sphere of it in water absorbs with its most prominent peak at 3.64 eV, where its cross-section for each volume is 90 μm² per μm³ and ε is −2.8 + 4.0i for the polarisation that absorbs most. The sphere's plasmon needs ε₁ near −3.5 and a small ε₂.", "From 4.25 eV to 4.64 eV, ε₁ is negative for one polarisation and positive for another, and that is the widest of several such stretches. But to count as hyperbolic it has to be larger in size than ε₂ in both, and no such range is 0.05 eV wide. Within that stretch it comes nearest at 4.49 eV, where ε is 0.93 + 3.8i across c and −0.69 + 2.7i along c."]}, "run_times": {"this_property": ["r²SCAN single point with independent-particle optics (10 atoms, 256 k-points, 128-point k-mesh for the optics, 142 bands, k·p interpolation between the k-points): 90 s on 4 vCPUs (AMD EPYC)."]}}